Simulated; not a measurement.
{"formula": "LiCeTe2", "space_group": "R-3m", "property": "band gap", "method": {"name": "HSE06, without phonons or spin–orbit coupling", "program": "dft", "known_error": "We have no test on such magnets, and in our tests on 44 magnetic insulators of 3d metals HSE06 missed the measured gap by 0.7 eV on average."}, "notes": ["Whether the gap is direct is judged in the zone of the magnetic cell, which is twice as large as the crystal's primitive cell and folds its bands.", "Spin–orbit coupling, which is left out, splits a partly filled f shell, and may change this gap markedly.", "The remaining notes are on the crystal's structure and ground state.", "r²SCAN leaves the 4f electron of trivalent Ce at the Fermi level, which can make an insulator a metal. A partly filled 4f shell has several states in r²SCAN, and a calculation can end in one that is up to 0.1 eV per atom above the lowest.", "r²SCAN+rVV10 can choose the wrong magnetic order, or give one to a crystal that really has none."], "structure": {"cell": {"a": 4.495, "c": 21.1}, "sites": [["Li", "3a", 0, 0, 0], ["Ce", "3b", 0, 0, 0.5], ["Te", "6c", 0, 0, 0.2541]], "relaxed_in": "r²SCAN+rVV10", "starting_structure": "a calculated one from the Alexandria database"}, "values": {"band_gap_eV": 1.66, "gap_type": "indirect", "least_direct_gap_eV": 2.1, "band_gap_with_spin_orbit_eV": null}, "ground_state": {"method": "r²SCAN+rVV10", "program": "dft", "energy_above_hull_meV_per_atom": 15, "band_gap_eV": 0.85, "band_gap_with_spin_orbit_eV": 0.8, "magnetic_order": "antiferromagnetic"}, "notes_on_the_results": {"notes": ["HSE06 with spin–orbit coupling isn't set up here for magnets. The change that the coupling makes in r²SCAN+rVV10 would leave a gap of 1.61 eV, but what it does to this partly filled shell there needn't hold in HSE06."]}, "run_times": {"this_property": ["HSE06 single point with band energies (8 atoms, 36 k-points, bands at 4 k-points, spin-polarised): 3.0 min on 16 vCPUs (Intel Xeon)."]}}